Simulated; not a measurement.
{"formula": "ScN", "space_group": "Fm-3m", "property": "quasiparticle band gap", "method": {"name": "G₀W₀ from r²SCAN, without phonons or spin–orbit coupling", "program": "dft", "known_error": "In our tests on 44 semiconductors without heavy atoms, none an oxide, G₀W₀ from r²SCAN missed the measured band gap by 0.15 eV on average, and was more often too wide."}, "notes": ["The DFT code gives the quasiparticle levels, and our own scripts extrapolate them in plane waves and k-points and interpolate them onto a denser mesh of k-points."], "values": {"band_gap_eV": 1.09, "gap_type": "indirect", "valence_top_at": "Γ", "conduction_bottom_at": "X", "least_direct_gap_eV": 2.11, "least_direct_gap_at": "X", "numerical_error_eV": 0.06, "quasiparticle_weight_at_valence_top": 0.75, "quasiparticle_weight_at_conduction_bottom": 0.78, "gap_between_the_same_states_in_r²SCAN_eV": 0.33, "gap_between_the_same_states_with_bare_exchange_eV": 8.0}, "measured": ["The measured band gap is 0.9 ± 0.1 eV, an indirect gap, at room temperature, by tunnelling spectroscopy and optical absorption, on a film, taken here to be of the form with space group Fm-3m (AL-Brithen et al., 2004).", "The measured least direct gap is 2.15 eV, at an unstated temperature, by optical absorption, on a film (quoted by Constantin et al., arXiv:cond-mat/0405614, 2004).", "A measured gap includes the effects of vibrations and of spin–orbit coupling, which usually narrow it, and an optical one is lower again by the exciton's binding. Where the gap is indirect, a value that isn't said to be direct or indirect may be the lowest direct gap.", "Measured: band gap 0.9 eV.", "Measured: band gap 1.2 eV (rock salt, ARPES).", "Measured: smallest direct gap 2.1 eV (rock-salt)."], "structure": {"cell": {"a": 4.498}, "sites": [["Sc", "4a", 0, 0, 0], ["N", "4b", 0.5, 0.5, 0.5]], "relaxed_in": "r²SCAN", "starting_structure": "a measured one from the Crystallography Open Database"}, "ground_state": {"method": "r²SCAN", "program": "dft", "energy_above_hull_meV_per_atom": 0, "band_gap_eV": 0.33, "magnetic_order": "none"}, "notes_on_the_results": {"notes": ["On 1000 k-points, with the screening and the empty bands cut off at 100 eV, G₀W₀'s gap is an unconverged 0.74 eV. Extrapolating the mesh, from 512 and 1000 points, changes that by +0.02 eV. Extrapolating the basis, by runs with harder PAW files and cutoffs of up to 600 eV on a coarser mesh, changes it by +0.33 eV. The numerical error is about ±0.06 eV, mostly from the basis."]}, "run_times": {"this_property": ["G₀W₀@r²SCAN quasiparticle energies with their ground state, 7 runs (2 atoms): from 1 s (16 k-points, 60 bands, 100 eV screening cutoff) to 9.8 min (128 k-points, 767 bands, 600 eV screening cutoff) on 4 vCPUs (AMD EPYC), summing to 17 min.", "r²SCAN single point with band energies (2 atoms, 10×10×10 k-mesh, bands at 69 k-points): 1 s on 4 vCPUs (AMD EPYC).", "Together these used 68 vCPU-minutes."]}}